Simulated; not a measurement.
{"formula": "Sc2Cu3Ag", "space_group": "P4mm", "property": "Bader charges", "method": {"name": "r²SCAN, with Bader's analysis of the density", "program": "our DFT code", "known_error": "In our tests on over 100 crystals, our DFT code's and VASP's mean charges of an element differed by 0.01 e in the median, and by about 0.3 e at most, in perchlorates, where our DFT code's match a calculation with all the electrons."}, "notes": ["Sites are numbered by element in the order of the structure's list, and are given only where an element's atoms differ by 0.05 e or more.", "A Bader charge is not an oxidation state: in a salt it's usually smaller, and in an alloy it also counts how the atoms share the space.", "Our own script averages the atoms' charges, and gives any maximum of the density on a bond between two like atoms of a non-metal or metalloid to those atoms.", "Electrons between the atoms, as in an electride, count as an atom's unless the density has a maximum there."], "values": {"mean_charges_e": {"Sc": 1.54, "Cu": -0.74, "Ag": -0.85}, "charges_of_unlike_sites_e": {"Cu1": -0.76, "Cu2": -0.66, "Cu3": -0.8}, "mean_basin_volumes_Å3": {"Sc": 10.8, "Cu": 17.3, "Ag": 21.2}}, "structure": {"cell": {"a": 3.338, "c": 8.503}, "sites": [["Sc", "1a", 0, 0, 0], ["Sc", "1b", 0.5, 0.5, 0.4789], ["Cu", "1a", 0, 0, 0.3148], ["Cu", "1a", 0, 0, 0.6448], ["Cu", "1b", 0.5, 0.5, 0.1646], ["Ag", "1b", 0.5, 0.5, 0.8115]], "relaxed_in": "r²SCAN", "starting_structure": "a calculated one from the Open Quantum Materials Database"}, "ground_state": {"method": "r²SCAN", "program": "our DFT code", "energy_above_hull_meV_per_atom": 19, "magnetic_order": "none"}, "run_times": {"this_property": ["Our DFT code, r²SCAN single point with Bader charges (6 atoms, 968 k-points): 28 s on 4 vCPUs (AMD EPYC)."]}}